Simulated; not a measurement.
{"title": "Electromigration: the electrons' wind on Al as it jumps into a vacancy of AuAl", "method": "Plane-wave PAW DFT, at 570 eV with a Fermi–Dirac smearing of 0.1 eV and no spin–orbit coupling, in a cell of 128 sites at the cold lattice. r²SCAN relaxed this named jump's ends, from shaken starts, and its path, by a nudged elastic band of five images that also tried three routes to the side, and searched its start and top for lower electronic states. Other routes through the crystal weren't searched here. On a spline through that band, and with no further relaxation, 13 images (half of them by symmetry) gave self-consistent Hamiltonians on 4×4×4 k-points, which the program projected on s, p and d orbitals on 2×2×2. The highest energy is that of a parabola through the top three. The wind is from our own script, and not from that program. It sets each Hamiltonian into the infinite crystal, solves for the scattered waves at the Fermi level (broadened by 0.06 eV) to all orders, fills them as a current would with one relaxation time for all, and sums their work on the atom and its yielding neighbours. Between images it interpolates the Hamiltonians by a cubic, and takes more points of that wherever the force peaks. PBEsol, RPBE and LAK take the same path, scaled to each one's own volume of the crystal, and start from the same spin state. This is a jump in the bulk, whereas atoms in a thin line mostly move along its boundaries and faces. LAK's energies aren't given.", "our tests": "From cells of 64 sites to ones of 108 or 125, r²SCAN's K changed by 1 to 11% for the own atoms of Al, Cu and Mo, by 9 µΩ·cm (over half of a value near zero) for Rh's, and by 40% for Ni in NiAl. From about 100 sites to twice as many, it changed by 7% for that jump and by 4% for one of Al in CuAl2. Twice as many images changed it by 2% or less for Mn in Cu and Nb in Al3Nb, by 3 and 12 µΩ·cm (17% and nearly all, of values near zero) for Ir in IrAl and Rh in RhSi, and by 6 to 48% for Co in Cu, Rh, Ir, W and Co2Si, whose electronic state seems to switch on the way. A band of 11 images changed it by at most 5% in five crooked jumps, and twice the broadening raised Mo's by 11%. On unrelaxed jumps in PBEsol, a rough second route through the program's own linear response gave the force at the top within about 15% in Cu and Al and 35% in Mo. The single relaxation time is untested, and matters most where electrons and holes nearly cancel.", "lab check": "This method missed its lab check. Against 14 firmly measured effective charges times resistivities, nearly all in noble or simple metals, the main method had the wrong sign in 1 (sodium, whose cold cell distorted), and erred by a factor of 1.7 on average, with a wrong sign counted as tenfold. Against 14 less certain ones it had the wrong sign in 4, and the factor was 3.3. In transition metals its sign was wrong in 3 of 4. Most measurements include the direct force, and laboratories differ severalfold. We found none for Ru, Mo, Rh, Ir, W or a compound.", "host": {"formula": "AuAl", "structure": "space group P2_1/m", "space group": "P2_1/m (11)", "a, b and c in r²SCAN, Å": [6.327, 3.428, 6.341], "α, β and γ, degrees": [90.0, 92.1, 90.0]}, "jump": {"sites": "from the Al site 2e (number 2) to another", "length, Å": 3.43, "in units of a, b and c": [0.0, -1.0, 0.0], "its path, in r²SCAN": "With its copies this jump leads only along chains. The path bends 0.6 Å off the straight line."}, "result": {"about": "K is the current's work over the whole jump, divided by the jump's length, the charge e and the current density. It's negative where the atom is pushed along the electrons' flow, towards the anode, and K over the metal's resistivity is the wind's part of this jump's effective charge Z*. The field's direct force isn't in it. An element's measured Z* combines all the jumps that carry it through the crystal, and a solute's also has the flow of vacancies around it.", "the wind's coefficient K, in µΩ·cm, for a current along the jump": {"r²SCAN": -62, "PBEsol": -53, "RPBE": -67, "LAK": -80}, "K with the Fermi level 0.05 eV lower and higher, in r²SCAN": [-60, -63], "direction": "As calculated, with the current along the jump, the wind pushes it along the electrons' flow in each method, and their range is 41% of their mean.", "the size of its mean force at 10 MA/cm², in r²SCAN, eV/µm": 0.062, "the highest energy over the start, with no current, eV": {"r²SCAN": 0.68, "PBEsol": 0.75, "RPBE": 0.62}, "rates": {"about": "The common logarithm of (kT/h) exp(−E/kT), per second, for this jump once the vacancy is there, with the highest energy as E. The prefactor is assumed, so it may be a power of ten or two off. In our tests, larger cells changed such barriers by up to 7%, or by up to about 2.5 powers of ten at 105 °C.", "105 °C": {"r²SCAN": 3.8, "PBEsol": 2.9, "RPBE": 4.6}, "400 °C": {"r²SCAN": 8.1, "PBEsol": 7.5, "RPBE": 8.5}}}, "along the path, in r²SCAN": {"the atom's progress along the jump at each image, Å": [0.08, 0.26, 0.48, 0.77, 1.09, 1.41, 1.71, 2.01, 2.33, 2.64, 2.93, 3.15, 3.35], "energy at each image, eV": [0.0, 0.07, 0.27, 0.54, 0.68, 0.68, 0.67, 0.68, 0.68, 0.54, 0.27, 0.07, 0.0], "K in each stretch between images, µΩ·cm": [14, -3, -42, -87, -109, -109, -110, -111, -88, -44, -3, 13], "its nearest atoms in r²SCAN, Å": {"at the start": ["1 Au at 2.56", "1 Au at 2.60", "1 Au at 2.63", "1 Au at 2.66", "1 Au at 2.68", "1 Au at 2.78", "1 Al at 2.86", "1 Al at 2.97"], "at the top": ["1 Au at 2.51", "1 Au at 2.52", "1 Au at 2.59", "1 Al at 2.61", "1 Au at 2.62", "1 Al at 2.79", "1 Au at 2.97"]}, "the whole defect's resistivity, µΩ·cm per at.%": {"by our script, with Ziman's formula, along the jump": {"at the start": 11.1, "at the middle image": 14.4}, "at the start, as a mean over directions": {"by that formula": 12.5, "by the program's own solver, in r²SCAN": 12.1}}}, "series": ["The electrons' wind on the host atoms in conductors for wiring"], "structures, in r²SCAN": {"crystal": {"primitive vectors, Å": [[0.0, -3.4282, 0.0], [-6.3267, 0.0, -0.0084], [0.2386, 0.0, -6.3361]], "atoms, Å": ["Al -0.4521 -0.857 -1.137", "Al -5.6361 -2.5711 -5.2074", "Al -2.6559 -0.857 -4.2984", "Al -3.4323 -2.5711 -2.046", "Au -4.3635 -0.857 -0.1241", "Au -1.7247 -2.5711 -6.2203", "Au -5.0217 -0.857 -3.1554", "Au -1.0665 -2.5711 -3.189"], "supercell, in primitive vectors": [[4, 0, 0], [0, -1, -2], [-2, 2, 0]]}, "the jump's two sites, Å": [[-2.6559, -0.857, -4.2984], [-2.6559, -4.2852, -4.2984]], "the atom and its nearest at the start, from its first site": ["Al 0.059 -0.079 0.022", "Au 1.583 -1.841 1.088", "Au 1.589 1.726 1.111", "Au -1.455 -0.02 -2.124", "Au -2.348 -0.026 1.147", "Au 0.938 -1.744 -1.892", "Au 0.934 1.697 -1.923", "Al -0.743 -1.828 2.142", "Al -0.782 1.698 2.243", "Al -0.004 3.424 -0.011", "Al -2.96 -1.743 -0.877", "Al -2.968 1.71 -0.899", "Al 2.187 -0.027 3.1", "Al 3.334 -1.737 -0.892", "Al 3.342 1.701 -0.901", "Al 2.436 -0.022 -3.17", "Au 3.963 0.004 1.135", "Au -1.438 -3.429 -2.073", "Au -2.455 -3.429 1.148", "Au -1.459 3.424 -2.169", "Au -2.361 3.431 1.145"], "the atom and its nearest at the top, from its first site": ["Al -0.476 -2.204 -0.159", "Au 1.012 -1.71 -2.125", "Au 1.613 -1.681 1.141", "Au -1.482 -3.42 -2.215", "Al -0.716 -1.666 2.388", "Au -2.409 -3.344 1.187", "Al -3.121 -1.753 -0.926", "Au -1.436 -0.094 -2.011", "Au -2.389 -0.121 1.103", "Au 0.925 -5.087 -1.87", "Al -0.767 -5.04 2.151", "Au 1.595 -5.052 1.136", "Al -2.955 -5.1 -0.881", "Al 3.309 -1.712 -0.905", "Al -0.6 -1.683 -4.139", "Al 2.194 -3.385 3.134", "Al -0.78 1.586 2.123", "Al 2.49 -3.494 -3.194", "Au 0.921 1.654 -1.857", "Au 1.583 1.601 1.129", "Au -4.818 -1.735 1.15"]}, "run_times": ["r²SCAN relaxation of the perfect crystal (8 atoms): 69 s on 8 vCPUs (AMD EPYC).", "r²SCAN relaxations and nudged elastic band in the DFT code, in which at least one calculation stopped for want of memory (127 atoms): 12,716 s on 16 vCPUs (Intel Xeon).", "r²SCAN relaxations and nudged elastic band in the DFT code (127 atoms): 204 s on one H100.", "r²SCAN single points along a jump, with their models in local orbitals, in the DFT code (127 atoms): 6,355 s on 32 vCPUs (Intel Xeon).", "PBEsol stresses of the perfect crystal, for its volume, in the DFT code (8 atoms): 136 s on 8 vCPUs (AMD EPYC).", "PBEsol single points along a jump, with their models in local orbitals, in the DFT code (127 atoms): 4,442 s on 32 vCPUs (Intel Xeon).", "RPBE stresses of the perfect crystal, for its volume, in the DFT code (8 atoms): 139 s on 8 vCPUs (AMD EPYC).", "RPBE single points along a jump, with their models in local orbitals, in the DFT code (127 atoms): 5,339 s on 32 vCPUs (AMD EPYC 9755).", "LAK stresses of the perfect crystal, for its volume, in the DFT code (8 atoms): 95 s on 8 vCPUs (Intel Xeon).", "LAK single points along a jump, with their models in local orbitals, in the DFT code (127 atoms): 9,211 s on 32 vCPUs (Intel Xeon).", "r²SCAN residual resistivity in the DFT code (127 atoms): 1,116 s on 16 vCPUs (AMD EPYC 9755)."]}